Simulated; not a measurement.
{"formula": "Nb3Ni4Ge4", "space_group": "Immm", "property": "electric field gradients and quadrupole couplings", "method": {"name": "r²SCAN", "program": "our DFT code", "known_error": "In our tests on 74 crystals, none a known magnet or with a U, 83 quadrupole couplings lay typically 10% from the measured ones, but small ones can be far off, and in four salts with nearly degenerate d orbitals Fe's Mössbauer splittings were mostly 1.6 to 3 times too large."}, "notes": ["The gradients are for atoms at rest. Vzz is the tensor's principal value of largest size. A coupling is the size of eQVzz/h, for the isotope's tabulated quadrupole moment Q (Stone, IAEA, INDC(NDS)-0833, 2021). A site's number counts its element's sites in the structure's order.", "The gradient at Ni is less sure than the known error says. In our repeats of gradients over 0.3 × 10²¹ V/m² that passed our other checks, our DFT code's and VASP's sizes differed by over a quarter at 17 of 48 sites of Ni and 12 of 44 of Ir, against 4% of all others.", "The gradients are those of the magnetic state, whose order, uneven filling of the orbitals or slight distortion can give a site a gradient or an asymmetry that the structure's symmetry forbids. Where it makes a site's atoms differ, the largest is given. An NQR line leaves out the hyperfine field of that order, which would split it."], "caution": "Some of these results are doubtful; see the notes after them.", "structure": {"cell": {"a": 3.801, "b": 6.484, "c": 12.505}, "sites": [["Nb", "2a", 0, 0, 0], ["Nb", "4j", 0.5, 0, 0.3808], ["Ni", "8l", 0, 0.3008, 0.3227], ["Ge", "4h", 0, 0.2049, 0.5], ["Ge", "4i", 0, 0, 0.2155]], "relaxed_in": "r²SCAN", "starting_structure": "a calculated one from the Alexandria database"}, "values": {"sites": {"Nb1": {"Vzz_1e21_V_per_m2": -2.41, "asymmetry": 0.74, "Vzz_axis": "along c (towards a neighbouring Ge)", "isotope": "93Nb", "quadrupole_coupling_size_MHz": 18.7, "highest_NQR_line_MHz": 2.97}, "Nb2": {"Vzz_1e21_V_per_m2": -7.03, "asymmetry": 0.01, "Vzz_axis": "along c (towards a neighbouring Nb)", "isotope": "93Nb", "quadrupole_coupling_size_MHz": 54.4, "highest_NQR_line_MHz": 9.07}, "Ni": {"Vzz_1e21_V_per_m2": 1.63, "asymmetry": 0.4, "isotope": "61Ni", "quadrupole_coupling_size_MHz": 6.37, "highest_NQR_line_MHz": 3.27}, "Ge1": {"Vzz_1e21_V_per_m2": 7.92, "asymmetry": 0.7, "isotope": "73Ge", "quadrupole_coupling_size_MHz": 37.5, "highest_NQR_line_MHz": 6.0}, "Ge2": {"Vzz_1e21_V_per_m2": -4.69, "asymmetry": 0.65, "isotope": "73Ge", "quadrupole_coupling_size_MHz": 22.2, "highest_NQR_line_MHz": 3.57}}}, "ground_state": {"method": "r²SCAN", "program": "our DFT code", "energy_above_hull_meV_per_atom": 77, "magnetic_order": "ferromagnetic", "kind_of_order_is_decided_in_this_method": false}, "notes_on_the_results": {"notes": ["By Löwdin's projections, Nb1's d orbitals hold 4.44 electrons, and dxy + dx²−y² − (dxz + dyz)/2 − dz² is −0.03, with z along the axis of Vzz; Nb2's d orbitals hold 4.35 electrons, and dxy + dx²−y² − (dxz + dyz)/2 − dz² is −0.13, with z along the axis of Vzz. These counts move charge from anions to cations, so they compare only between sites with like neighbours, and to about 0.03 electron. A positive imbalance makes Vzz more positive, but uneven p orbitals, which aren't counted, often outweigh it.", "At Ni, Ge1 and Ge2, a coarser mesh of k-points may change the gradient by up to a quarter, or by 0.04 × 10²¹ V/m² where it is small.", "The remaining notes are on the crystal's structure and ground state.", "The magnetic order is undecided, since the lowest states are too close to rank with confidence. DFT often gives a metal weak moments that the real one lacks, so this one's may not be real."]}, "run_times": {"this_property": ["Our DFT code, r²SCAN single point with electric field gradients, 2 runs (11 atoms, spin-polarised): 40 s (648 k-points) and 72 s (1,280 k-points) on 16 vCPUs (AMD EPYC).", "Our DFT code, r²SCAN single point (11 atoms, 648 k-points, spin-polarised): 46 s on 16 vCPUs (AMD EPYC).", "Together these used 42 vCPU-minutes."]}}